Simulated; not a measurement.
{"series": "Cu adatoms on faces of Ni", "what_changes": "the face", "about": "These values are gathered from the members' own records, and the series may have further members that aren't given here. A pair of members is compared in the methods that have both. The methods disagree on it if two put it in opposite orders, each by more than any stated margin, and it's otherwise too close to tell if one is within that margin. Signs are counted likewise. A percentage is null where the mean size is within the margin. Agreement between methods doesn't show that they're right.", "quantities": [{"quantity": "barrier for hopping, in the easiest direction, in eV", "methods_and_checks": ["Plane-wave PAW in the DFT code. Sites and paths were searched on a learned potential that was corrected to each member's first method, and were converged in every semilocal one, while any hybrid's values are single points. A barrier for hopping is the highest saddle on the lowest route that was found from the adatom's lowest site to a copy of it, less that site's energy. On flat faces, mostly of metals, r²SCAN+rVV10's barriers have a median error of 26% against 87 measurements, which misses our mark of 20%."], "members": [{"member": "Ni(100)", "RPBE": 0.482, "r²SCAN+rVV10": 0.582}, {"member": "Ni(111)", "RPBE": 0.065, "r²SCAN+rVV10": 0.085}], "agreement": {"margin": 0.02, "r²SCAN+rVV10 against RPBE": {"on_each_member's_sign": {"agree": 2, "disagree": 0}, "on_each_pair's_order": {"agree": 1, "disagree": 0}, "mean_difference": 0.06, "mean_absolute_difference_as_percent_of_the_mean_size": 21.9, "mean_absolute_difference_in_changes_between_members_as_percent_of_their_mean_size": 19.2}}}, {"quantity": "adsorption energy, in eV", "methods_and_checks": ["Plane-wave PAW in the DFT code. Sites and paths were searched on a learned potential that was corrected to each member's first method, and were converged in every semilocal one, while any hybrid's values are single points. An adsorption energy is from the clean slab and the free atom, and is negative where the atom binds. Against 26 measured adsorption energies of metal atoms, nearly all on metals, r²SCAN+rVV10's median error is 26% (0.53 eV; always guessing the measured median gives 15%), and it binds too strongly in 21. That misses our mark of 10%."], "members": [{"member": "Ni(100)", "RPBE": -2.788, "r²SCAN+rVV10": -3.733}, {"member": "Ni(111)", "RPBE": -2.529, "r²SCAN+rVV10": -3.356}], "agreement": {"margin": 0.02, "r²SCAN+rVV10 against RPBE": {"on_each_member's_sign": {"agree": 2, "disagree": 0}, "on_each_pair's_order": {"agree": 1, "disagree": 0}, "mean_difference": -0.886, "mean_absolute_difference_as_percent_of_the_mean_size": 33.3, "mean_absolute_difference_in_changes_between_members_as_percent_of_their_mean_size": 45.6}}}]}